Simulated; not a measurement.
{"formula": "GaAs", "crystal": "GaAs", "space_group": "F-43m", "property": "how much a point defect lowers the lattice thermal conductivity", "of": {"defect": "B between the atoms", "charge": -1, "unpaired_electrons": 0, "masses_amu": {"B": 10.8}, "1e20_per_cm3_as_percent_of_the_atoms": 0.23}, "series": ["Defects between the atoms in GaAs, at a charge of −1, as scatterers of heat", "B between the atoms in GaAs, at each charge, as a scatterer of heat", "B between the atoms in different crystals, at a charge of −1, as a scatterer of heat"], "method": {"programs": "VASP 6.6.1 for the forces, phono3py 4.13 for three-phonon scattering and the Boltzmann equation, FourPhonon 1.3 for four-phonon scattering, and our own scripts for the sum over the three lowest branches, isotope scattering (by Tamura's formula), relaxations, force constants and T-matrix", "steps": ["The defect's spin and starting structure were taken from a separate search of ours in VASP, among several structures.", "It was relaxed in r²SCAN in supercells of 64 and 216 sites, and from r²SCAN's structure in HSE06 and in PBEsol in 64, each at that method's own lattice constants, in a uniform background charge. Since one k-point can distort a defect in the small supercell, r²SCAN relaxed it there with 4 symmetric ones, and the force that one alone then leaves was taken out of the other two methods' relaxations. Its distances and stretching constants are given for the large supercell in r²SCAN, and for the small one in the other two.", "In each of those, force constants were calculated for the guest and its first neighbours, and for any far-moved or spin-bearing atoms and their neighbours, by moves of ±0.02 Å, with symmetry used for equivalent atoms. In r²SCAN's small supercell that was done for the nearest 20 atoms, out to about the second neighbours, and every method takes the outer ones' part from there. HSE06 and PBEsol take the change from the small supercell to the large one from r²SCAN. Further out, to about 11 Å, the change in the force constants comes from the defect's strain and the pure crystal's third-order constants.", "Each phonon's rate of scattering is the T-matrix's, which holds to all orders for one defect in an endless crystal (after Mingo and others, 2010). It's averaged over the defect's orientations, multiplied by the concentration, and added to the phonon's other rates. A rate that is given for a frequency is a weighted mean over the phonons within about 12% of it, each scaled to it as the fourth power (or within about 20% and as the square, for the pure crystal's). So near a sharp resonance it can be far from the rate at that very frequency. Mass and bonds interfere, so their separate parts don't add up to the whole. A resonance here is a frequency at which one scattering channel's phase shift rises through an odd multiple of π/2, where that channel scatters as strongly as it can. It may be sharp or very broad, and is counted only if the shift goes on by at least 0.1π before it falls back. The shifts are found with the crystal's spectrum smoothed over about 0.2% of its highest frequency, so a resonance that needs a sharper feature of that spectrum, such as a flat band's edge, isn't counted. In 200 tests on coarser grids of frequencies and wavevectors, 96% gave the same result within 3%. In the others the lowest resonance moved by up to 60%, or was found on only one grid.", "The pure crystal was relaxed in each method, at 0 K and with no thermal expansion. HSE06's was relaxed in r²SCAN with the hybrid's change in the forces and stress added, as found in a supercell of 64 atoms.", "Its harmonic force constants come from moving each atom by ±0.02 Å, in r²SCAN in a supercell of 216 atoms. HSE06's and PBEsol's are those, plus the method's own difference from r²SCAN in 64 atoms. Each supercell has one k-point, away from Γ, and a cutoff of 420 eV. The host's Ga has its d shell in the PAW core. The dipoles' long-range part has VASP's Born charges in PBEsol, and the electronic permittivity in r²SCAN from our DFT code. It's multiplied by 1.01 in HSE06 and 0.88 in PBEsol, as fitted to their distant force constants.", "Its third- and fourth-order constants were fitted to the forces in small, randomly shaken supercells, in r²SCAN and in PBEsol. HSE06 has no fit of its own. It takes r²SCAN's, with the third order multiplied by 1.03, the ratio of the two methods' cubic forces in one shaken supercell.", "The conductivity is the lattice's alone, with three-phonon, four-phonon and natural isotope scattering, and is a mean over directions unless one is named. Relaxation times were summed over a mesh of 29,791 wavevectors, except in the three lowest branches, which our own script summed over 6,000 distinct ones that crowd towards Γ. There the three- and four-phonon rates are interpolated, with the three-phonon ones near Γ calculated on meshes two and four times as fine. For longer waves than were calculated, both are taken to fall as the square of the frequency. What the full solution of the Boltzmann equation adds to the relaxation times' result was taken from a mesh of 9,261 wavevectors, and the tunnelling between branches was added."], "known_error": "This method missed our pass mark against measurements at 300 K. For 11 impurities that give few free carriers, r²SCAN's added thermal resistivity is typically off by a factor of 1.6, either way, where the mark was 1.5. The worst three are off by 2.5 to 3, and the conductivity itself typically by 22%. Of 21 pairs of their samples that differ clearly, 15 are in the right order. A twelfth impurity gave no result. No interstitial is in that check. It's much worse for dopants that give free carriers. For five in Si, 3C-SiC and GaN, the measured added resistivity is typically four times r²SCAN's, and can be far more, probably because the carriers' own scattering is left out. So these values aren't those of a crystal with that many free carriers. The change in the force constants is cut off beyond the nearest atoms, in every method alike. Against r²SCAN's own forces for a frozen sound wave, on ten dopants, that put the bonds' part of the scattering off by about 10% in the middle of the acoustic band, and by a typical factor of 1.5 (2.7 at worst) at the lowest frequencies tested, either way. Against published calculations of 12 defects, r²SCAN's added resistivity is within 40% for nine. For three shallow dopants it's about two to four times smaller than theirs, which we haven't explained."}, "results": {"r²SCAN": {"mean_conductivity_at_300_K_without_free_carriers_W_per_m_K": {"pure": 43.2, "1e17 per cm³": 43.0, "1e18 per cm³": 41.7, "1e19 per cm³": 33.3, "1e20 per cm³": 16.3, "1e21 per cm³": 6.3}, "defects_per_cm3_that_lower_it_by": {"a tenth": 3.3e+18, "half": 4.8e+19}, "with_1e20_defects_per_cm3": {"fall_at_300_K_percent": 62, "added_thermal_resistivity_at_300_K_m_K_per_kW": 38, "conductivity_at_300_K_with_part_of_the_scattering_W_per_m_K": {"the change of the bonds alone, as if the guest had no mass": 16.3}, "other_conductivities_W_per_m_K": {"at 200 K": {"pure": 70.5, "with_defects": 21.6}, "at 400 K": {"pure": 30.7, "with_defects": 13.4}, "at 600 K": {"pure": 19.0, "with_defects": 9.99}, "with boundaries that limit free paths to 20 nm, at 300 K": {"pure": 7.19, "with_defects": 4.43}, "with boundaries that limit free paths to 100 nm, at 300 K": {"pure": 16.6, "with_defects": 7.09}, "with boundaries that limit free paths to 1000 nm, at 300 K": {"pure": 31.2, "with_defects": 10.3}}, "below_which_half_of_the_heat_is_carried_by_relaxation_times_at_300_K": {"frequency_THz": {"pure": 1.8}, "free_path_nm": {"pure": 190}}, "mean_scattering_rates_of_phonons_at_300_K_per_ns": {"0.5 THz": {"by_the_defects": 0.27, "by_their_bonds_alone": 0.27, "in_the_pure_crystal": 2.2}, "1 THz": {"by_the_defects": 7.7, "by_their_bonds_alone": 7.5, "in_the_pure_crystal": 4.8}, "1.5 THz": {"by_the_defects": 86, "by_their_bonds_alone": 82, "in_the_pure_crystal": 9.0}, "2 THz": {"by_the_defects": 110, "by_their_bonds_alone": 110, "in_the_pure_crystal": 30}, "3 THz": {"by_the_defects": 120, "by_their_bonds_alone": 120, "in_the_pure_crystal": 49}, "4 THz": {"by_the_defects": 77, "by_their_bonds_alone": 89, "in_the_pure_crystal": 85}}}, "lowest_resonance": {"frequency_THz": 1.7}, "the_guest's_neighbours": [{"to": "1 Ga", "distance_Å": 2.0, "stretching_constant_eV_per_Å2": 12.2}, {"to": "2 As", "distance_Å": 2.06, "stretching_constant_eV_per_Å2": 7.9}, {"to": "1 Ga", "distance_Å": 2.15, "stretching_constant_eV_per_Å2": 6.1}, {"to": "2 Ga", "distance_Å": 3.23, "stretching_constant_eV_per_Å2": 0.4}], "principal_stiffnesses_against_moving_that_atom_alone_eV_per_Å2": {"B": [11.4, 14.8, 16.6]}}, "HSE06": {"mean_conductivity_at_300_K_without_free_carriers_W_per_m_K": {"pure": 46.9, "1e17 per cm³": 46.7, "1e18 per cm³": 45.2, "1e19 per cm³": 35.9, "1e20 per cm³": 17.5, "1e21 per cm³": 6.82}, "defects_per_cm3_that_lower_it_by": {"a tenth": 3.1e+18, "half": 4.6e+19}, "with_1e20_defects_per_cm3": {"fall_at_300_K_percent": 63, "added_thermal_resistivity_at_300_K_m_K_per_kW": 36, "conductivity_at_300_K_with_part_of_the_scattering_W_per_m_K": {"the change of the bonds alone, as if the guest had no mass": 17.6}, "other_conductivities_W_per_m_K": {"at 200 K": {"pure": 76.5, "with_defects": 23.3}, "at 400 K": {"pure": 33.4, "with_defects": 14.4}, "at 600 K": {"pure": 20.8, "with_defects": 10.8}, "with boundaries that limit free paths to 20 nm, at 300 K": {"pure": 7.42, "with_defects": 4.56}, "with boundaries that limit free paths to 100 nm, at 300 K": {"pure": 17.3, "with_defects": 7.36}, "with boundaries that limit free paths to 1000 nm, at 300 K": {"pure": 33.3, "with_defects": 10.9}}, "below_which_half_of_the_heat_is_carried_by_relaxation_times_at_300_K": {"frequency_THz": {"pure": 1.8}, "free_path_nm": {"pure": 220}}, "mean_scattering_rates_of_phonons_at_300_K_per_ns": {"0.5 THz": {"by_the_defects": 0.23, "by_their_bonds_alone": 0.23, "in_the_pure_crystal": 1.9}, "1 THz": {"by_the_defects": 6.2, "by_their_bonds_alone": 6.0, "in_the_pure_crystal": 4.4}, "1.5 THz": {"by_the_defects": 75, "by_their_bonds_alone": 72, "in_the_pure_crystal": 7.9}, "2 THz": {"by_the_defects": 110, "by_their_bonds_alone": 110, "in_the_pure_crystal": 27}, "3 THz": {"by_the_defects": 120, "by_their_bonds_alone": 120, "in_the_pure_crystal": 50}, "4 THz": {"by_the_defects": 90, "by_their_bonds_alone": 100, "in_the_pure_crystal": 70}}}, "lowest_resonance": {"frequency_THz": 1.7}, "the_guest's_neighbours": [{"to": "1 Ga", "distance_Å": 1.99, "stretching_constant_eV_per_Å2": 12.5}, {"to": "2 As", "distance_Å": 2.06, "stretching_constant_eV_per_Å2": 8.3}, {"to": "1 Ga", "distance_Å": 2.14, "stretching_constant_eV_per_Å2": 6.5}, {"to": "2 Ga", "distance_Å": 3.21, "stretching_constant_eV_per_Å2": 0.3}], "principal_stiffnesses_against_moving_that_atom_alone_eV_per_Å2": {"B": [11.7, 15.4, 16.9]}}, "PBEsol": {"mean_conductivity_at_300_K_without_free_carriers_W_per_m_K": {"pure": 36.9, "1e17 per cm³": 36.8, "1e18 per cm³": 35.5, "1e19 per cm³": 28.0, "1e20 per cm³": 14.3, "1e21 per cm³": 5.7}, "defects_per_cm3_that_lower_it_by": {"a tenth": 2.9e+18, "half": 4.8e+19}, "with_1e20_defects_per_cm3": {"fall_at_300_K_percent": 61, "added_thermal_resistivity_at_300_K_m_K_per_kW": 43, "conductivity_at_300_K_with_part_of_the_scattering_W_per_m_K": {"the change of the bonds alone, as if the guest had no mass": 14.3}, "other_conductivities_W_per_m_K": {"at 200 K": {"pure": 61.0, "with_defects": 19.2}, "at 400 K": {"pure": 26.2, "with_defects": 11.6}, "at 600 K": {"pure": 16.1, "with_defects": 8.57}, "with boundaries that limit free paths to 20 nm, at 300 K": {"pure": 6.14, "with_defects": 3.84}, "with boundaries that limit free paths to 100 nm, at 300 K": {"pure": 13.6, "with_defects": 6.0}, "with boundaries that limit free paths to 1000 nm, at 300 K": {"pure": 25.8, "with_defects": 8.72}}, "below_which_half_of_the_heat_is_carried_by_relaxation_times_at_300_K": {"frequency_THz": {"pure": 1.6}, "free_path_nm": {"pure": 250}}, "mean_scattering_rates_of_phonons_at_300_K_per_ns": {"0.5 THz": {"by_the_defects": 0.36, "by_their_bonds_alone": 0.36, "in_the_pure_crystal": 1.9}, "1 THz": {"by_the_defects": 11, "by_their_bonds_alone": 11, "in_the_pure_crystal": 5.0}, "1.5 THz": {"by_the_defects": 93, "by_their_bonds_alone": 92, "in_the_pure_crystal": 11}, "2 THz": {"by_the_defects": 100, "by_their_bonds_alone": 100, "in_the_pure_crystal": 44}, "3 THz": {"by_the_defects": 110, "by_their_bonds_alone": 110, "in_the_pure_crystal": 70}, "4 THz": {"by_the_defects": 45, "by_their_bonds_alone": 50, "in_the_pure_crystal": 130}}}, "lowest_resonance": {"frequency_THz": 1.3}, "the_guest's_neighbours": [{"to": "1 Ga", "distance_Å": 2.01, "stretching_constant_eV_per_Å2": 11.0}, {"to": "2 As", "distance_Å": 2.05, "stretching_constant_eV_per_Å2": 8.5}, {"to": "1 Ga", "distance_Å": 2.14, "stretching_constant_eV_per_Å2": 6.2}, {"to": "2 Ga", "distance_Å": 3.21, "stretching_constant_eV_per_Å2": 0.3}], "principal_stiffnesses_against_moving_that_atom_alone_eV_per_Å2": {"B": [10.6, 14.7, 15.7]}}}, "agreement": "At 300 K, 1e20 of these defects per cm³ lower the mean conductivity by 62% in r²SCAN, 63% in HSE06 and 61% in PBEsol. So the methods roughly agree on the added resistivity, whose largest value is 1.20 times the smallest. The lowest resonance is at 1.7 THz in r²SCAN, 1.7 THz in HSE06 and 1.3 THz in PBEsol.", "structure": {"host": {"cell_in_Å": {"r²SCAN": {"a": 5.672}, "HSE06": {"a": 5.667}, "PBEsol": {"a": 5.683}}, "sites_in_r²SCAN": [["Ga", "4a", 0.0, 0.0, 0.0], ["As", "4c", 0.25, 0.25, 0.25]], "starting_structure": "a measured one from the Crystallography Open Database"}, "the_guest's_place_in_r²SCAN_as_fractions_of_the_cell": [0.188, 0.42, 0.58], "nearby_atoms_in_r²SCAN_in_Å_from_the_guest_with_x_along_a_and_y_in_the_plane_of_a_and_b": [["B", 0.0, 0.0, 0.0], ["Ga", -1.91, 0.41, -0.41], ["As", 0.62, 1.74, 0.91], ["As", 0.62, -0.91, -1.74], ["Ga", -0.48, -1.48, 1.48], ["Ga", 1.97, 0.5, 2.52], ["Ga", 1.97, -2.52, -0.5], ["As", -2.93, -1.13, 1.13], ["As", 3.24, -0.99, 0.99], ["Ga", 1.85, 3.3, -0.48], ["Ga", 1.85, 0.48, -3.3], ["As", 0.38, -0.91, 3.74], ["As", 0.38, -3.74, 0.91], ["As", -2.72, 1.99, -1.99], ["Ga", -1.02, -2.26, -3.13], ["Ga", -1.02, 3.13, 2.26], ["As", 3.27, 1.89, -1.89]]}, "notes": {"on all the methods": ["These values are for this defect alone, spread at random, with no clusters or precipitates. The higher concentrations may be far more than the crystal can dissolve.", "A charged defect comes with free carriers or with other defects that balance its charge, and their own scattering is left out, as is any heat that carriers conduct. For a shallow dopant, the free carriers can scatter more than the dopant does.", "The charge's pull on the ions is included only within the supercell. In 16 tests in r²SCAN, carrying it on to 11 Å by Coulomb's law typically raised the added resistivity by about 10% (from −4 to +21%), so it's probably a little low here, unless other charges screen that pull. The rates at the lowest frequencies typically rose by half, and at most nearly threefold, while some others fell. In 56 more tests it moved the lowest resonance by over 10% in about a tenth, and at most by a factor of two.", "Spin–orbit coupling is left out.", "In r²SCAN, the added resistivity at 1e20 per cm³ changes by 1.4% without the finest mesh of wavevectors, by relaxation times, and by 0.15% if the second neighbours' own force constants come from the strain alone.", "In the small supercell, one k-point leaves a force of up to 0.18 eV/Å in r²SCAN on the structure that was relaxed with several. So the defect feels its periodic images strongly there, and the other methods' differences from r²SCAN are less sure.", "The pure crystal's own force constants and scattering rates were calculated once beforehand, in 113 core-hours, which the runs below leave out.", "VASP prints its BRMIX warning once in a charged cell's first, rough run, since that starts from neutral atoms' density. That one is harmless."]}, "run_times": ["r²SCAN relaxation in VASP, 2 runs (65 to 217 atoms): 986 to 998 s each on 32 vCPUs (AMD EPYC, Intel Xeon).", "r²SCAN relaxation in VASP (65 atoms): 100 s on 16 vCPUs (Intel Xeon).", "r²SCAN force constants in VASP, 2 runs (65 atoms): 523 to 3,147 s each on 16 vCPUs (AMD EPYC, Intel Xeon).", "the change in the force constants, and the supercell's stability, 4 runs: 1 to 2 s each on 4 vCPUs (AMD EPYC, Intel Xeon).", "r²SCAN force constants in VASP, 10 runs (217 atoms): 907 to 1,446 s each on 32 vCPUs (AMD EPYC, Intel Xeon).", "the T-matrix, and the Boltzmann equation in phono3py, 3 runs: 231 to 427 s each on 16 vCPUs (AMD EPYC).", "the scattering's phase shifts, for any resonances, 3 runs: 56 to 72 s each on 16 vCPUs (AMD EPYC, Intel Xeon).", "HSE06 relaxation in VASP (65 atoms): 280 s on 16 vCPUs (AMD EPYC).", "HSE06 force constants in VASP, 3 runs (65 atoms): 1,062 to 2,473 s each on 16 vCPUs (AMD EPYC, Intel Xeon).", "PBEsol relaxation in VASP (65 atoms): 97 s on 16 vCPUs (AMD EPYC).", "PBEsol force constants in VASP (65 atoms): 962 s on 16 vCPUs (AMD EPYC)."]}